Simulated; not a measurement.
{"formula": "BaSn2O3", "space_group": "C2/c", "property": "point defect", "of": {"defect": "Cl on O's site", "site": ["O", "4e", 0, 0.6283, 0.25]}, "method": {"name": "r²SCAN supercell at one k-point, searched from several starting structures in PBEsol, corrected for its size, and set against HSE06's band edges", "program": "VASP 6.6.1, with our DFT code for the band edges and the permittivity, and pydefect 0.10.1 for the correction"}, "notes": ["Charges from +1 to −1 were calculated, in a supercell of 48 atoms whose images lie 10.2 Å apart. There, at one mean-value k-point, away from Γ, VASP relaxed twelve defect structures with PBEsol, and then, with r²SCAN, the best at each charge that the defect held. A relaxation stops, often at its first step in the second functional, once it is predicted to gain under 4 meV more in the first or 8 meV in the second, and that gain is counted. One that runs out of steps may have up to 50 meV left. The size correction (after Kumagai and Oba) uses a static permittivity of 11 to 32 by axis. Of three sites it is on the one that is lowest at a charge of +1, by 0.92 and 0.98 eV in PBEsol. Its other charges were started only there, and on another site its levels may differ.", "Only the nearest neighbours are listed, so longer bonds may be left out.", "The remaining notes are on the crystal's structure and ground state.", "The gap in r²SCAN is typically 20 to 30% too narrow, by our tests."], "caution": "Some of these results are doubtful; see the notes after them.", "values": {"stable_charges": null, "transition_levels": null, "formation_energy_with_fermi_level_at_valence_band_top_eV": null, "formation_energy_with_fermi_level_in_mid_gap_eV": null}, "structure": {"cell": {"a": 5.69, "b": 10.822, "c": 8.15, "beta": 90.79}, "sites": [["Ba", "4e", 0, 0.0126, 0.25], ["Sn", "8f", 0.0063, 0.3238, 0.5065], ["O", "4e", 0, 0.6283, 0.25], ["O", "8f", 0.1341, 0.1419, 0.5191]], "relaxed_in": "r²SCAN", "starting_structure": "a calculated one from the Open Quantum Materials Database"}, "ground_state": {"method": "r²SCAN", "program": "our DFT code", "energy_above_hull_meV_per_atom": 83, "magnetic_order": "none"}, "notes_on_the_results": {"notes": ["The band edges are HSE06's, by our DFT code, 1.7 eV apart. Aligned by the mean electrostatic potential, HSE06's valence-band top lies 0.21 eV below r²SCAN's, and its conduction-band bottom 0.16 eV above r²SCAN's, whose gap is 1.36 eV with the supercell's settings. These values leave out spin–orbit coupling, which hardly changes the ground state's gap. Unless it is said below, a deep level stays put while those edges move, so its depth changes by that edge's shift.", "The defect's levels aren't settled, since at a charge of −1 the whole cell rearranged. Started from the same rearrangement, the perfect supercell gains nothing that matters in PBEsol, so the rearrangement is the defect's own, and reaches too far for this cell.", "The study goes on without counting those runs of the defect, so none of the numbers below is settled. As the Fermi level rises through the gap, the defect's charge goes from +1 to 0. (+1/0) lies 1.55 eV above the valence-band top and 0.18 eV below the conduction-band bottom. At a charge of 0 the electron has a wide orbital made of the band's own states, so that electron's energy is counted from the conduction-band bottom, and moves with it from r²SCAN to HSE06.", "At a charge of +1, it has 2 Sn at 2.71 to 2.74 Å, 2 O at 3.22 Å and 2 Ba at 3.23 Å, where O had 2 Sn at 2.05 Å, 2 O at 3.05 Å and 2 Ba at 3.11 Å, and 2 Sn atoms have moved 0.7 Å away from the defect's site. At a charge of 0, with one unpaired electron and 72% of the atoms' spin on eight Sn, it has 2 Sn at 2.71 to 2.75 Å, 2 O at 3.19 to 3.26 Å and 2 Ba at 3.26 Å, where O had 2 Sn at 2.05 Å, 2 O at 3.05 Å and 2 Ba at 3.11 Å, and one Sn atom has moved 0.8 Å away from the defect's site.", "Formation energy, not settled: 1.03 eV with the Fermi level in mid-gap (0.17 eV at the valence-band top and 1.72 eV at the conduction-band bottom), under the conditions of growth that favour the defect most, with chemical potentials, counted from the elements at 0 K, of −2.48 eV for Cl and −2.80 eV for O, in equilibrium with elemental Sn, solid BaSnO₃ from the Materials Project, solid BaCl₂ from the Materials Project and solid SnO₂ from the Materials Project. These energies put the crystal 83 meV per atom above its competing phases of other formulas, so it is taken as level with them, which narrows the chemical potentials' range or fixes them.", "At a charge of 0 the defect can capture a hole from the valence-band top, which frees 1.55 eV. Its luminescence isn't settled, since its levels aren't, so these numbers are only for information. The atoms then move, by 4.4 amu^½ Å in mass-weighted distance, and give 0.36 eV to phonons, so the emission peaks at 1.19 eV. Of that relaxation, 0.17 eV is the correction for the cell's size, mostly for the ions' polarisation beyond it. The motion and its forces are only those within the cell. By the forces that set off that motion, the phonons' mean energy is 31 meV, and so the Huang–Rhys factor is 12. That makes the band 0.25 eV wide at half its height in the cold, and 0.34 eV at 300 K. The two states' parabolas cross 0.97 eV up, which is the classical barrier to capture without light. Any error in HSE06's gap passes into these energies.", "At a charge of −1 at least one starting structure didn't settle, or rearranged the whole cell, and is left out. At a charge of −1 the extra electrons spread widely from each of the search's usual starting structures that settled in PBEsol, whose conduction band lies too low. So three distorted starting structures were relaxed again at a k-point where that band lies 0.65 eV higher. The lowest structure that kept those electrons localised is the best at that charge back at the usual k-point, but its distortion reaches too far for this cell. A DX centre isn't ruled out.", "These further numbers aren't settled. Another state at a charge of −1 isn't counted, since the whole cell rearranged. If it is counted, then by r²SCAN's own states, at +1, 0 and −1, (+1/−1) lies 0.27 eV below the conduction-band bottom.", "The remaining notes are on the crystal's structure and ground state.", "The crystal's relaxation began in space group P-1 with 12 atoms in the primitive cell, and ended within 0.03 Å of the higher symmetry of space group C2/c."], "on_the_method": {"known_error": "Twenty donors' levels were 0.15 eV from measured ones on average, but the seven deeper than 0.1 eV were 0.4 off and the worst 1.4; formation energies were 0.5 eV off for Schottky and Frenkel pairs, nearly all in halides, and a like calculation of neutral oxygen vacancies was 0.8 eV off."}}, "run_times": {"this_property": ["Our DFT code, r²SCAN single point (12 atoms, 48 k-points): 12 s on 4 vCPUs (AMD EPYC).", "Our DFT code, r²SCAN single point (12 atoms, 168 k-points): 12 s on 16 vCPUs (AMD EPYC).", "Our DFT code, HSE06 single point with band energies (12 atoms, 75 k-points, bands at 6 k-points): 6.8 min on 16 vCPUs (AMD EPYC).", "Our DFT code, r²SCAN single point with band energies (12 atoms, 80 k-points, bands at 4 k-points): 19 s on 4 vCPUs (AMD EPYC).", "Our DFT code, r²SCAN DFPT Γ-point phonons, permittivity and Born charges with their ground state (12 atoms, 75 k-points, further k-points of its own for the field's response): 69 s on 16 vCPUs (AMD EPYC).", "Our DFT code, r²SCAN DFPT Γ-point phonons with their ground state (12 atoms, 252 k-points): 1.8 min on 16 vCPUs (AMD EPYC).", "pydefect, finite-size charge corrections, 15 runs: 2 to 3 s each on 4 vCPUs (AMD EPYC), summing to 32 s.", "Its runs, timed or not, include those on the perfect crystal, and any on an element, but not those behind its hull of competing phases."]}}